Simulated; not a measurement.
{"formula": "InTaO4", "space_group": "P2/c", "property": "relaxed structure and ground state", "method": {"name": "SCAN", "program": "VASP 6.6.1", "in_general": "The crystal is relaxed with density functional theory in VASP, a plane-wave PAW code, using SCAN, a meta-GGA functional, with spin. DFT starts from a learned potential's guess (PET-MAD or PET-OMat) where that lies near the starting structure, and from the starting structure too where the guess goes far. A few collinear magnetic orders are tried wherever a moment survives, and the relaxation keeps the starting symmetry unless such an order lowers it. All this is at 0 K, for perfectly ordered crystals, without zero-point energy, spin–orbit coupling, a Hubbard U or long-range dispersion forces. VASP gives the energies, forces and stresses, and our own optimiser moves the atoms and the cell, with the stress corrected for the finite cutoff."}, "values": {"volume_Å3_per_atom": 11.99, "density_g_per_cm3": 8.3, "formation_energy_eV_per_atom": -2.607, "band_gap_eV": 4.24, "least_direct_gap_eV": 4.44, "magnetic_order": "none"}, "structure": {"cell": {"a": 4.832, "b": 5.787, "c": 5.148, "beta": 91.25}, "sites": [["In", "2e", 0, 0.1786, 0.25], ["Ta", "2f", 0.5, 0.6746, 0.25], ["O", "4g", 0.2407, 0.1194, 0.5999], ["O", "4g", 0.2858, 0.3977, 0.0627]], "relaxed_in": "SCAN", "starting_structure": "a measured one from the Crystallography Open Database", "before_relaxation": {"space_group": "P2/c", "cell": {"a": 4.83, "b": 5.775, "c": 5.157, "beta": 91.43}, "sites": [["In", "2e", 0, 0.1784, 0.25], ["Ta", "2f", 0.5, 0.674, 0.25], ["O", "4g", 0.2398, 0.1191, 0.5986], ["O", "4g", 0.2848, 0.397, 0.0632]]}}, "measured": ["Measured at an unlisted temperature: a = 4.830 Å, b = 5.775 Å, c = 5.157 Å and β = 91.43° (Malingowski et al., Inorganic Chemistry, 2012; COD 4329321). The relaxed volume is 0.1% larger. In the measured cell, the relaxed fractional coordinates put every atom within 0.01 Å of its measured place."], "notes_on_the_results": {"notes": ["Relaxed InTaO₄: space group P2/c, 12 atoms in the primitive cell, 11.99 Å³ per atom, 8.30 g/cm³", "Neighbours: In has 6 O (2 at 2.12, 2 at 2.15 and 2 at 2.23 Å) [InO₆ octahedron, angles 79 to 107°]. Ta has 6 O (2 at 1.88, 2 at 1.98 and 2 at 2.13 Å) [TaO₆ octahedron, uneven bonds, angles 74 to 101°]. O1 has 1 Ta at 1.88 Å and 2 In at 2.15 and 2.23 Å. O2 has 2 Ta at 1.98 and 2.13 Å and 1 In at 2.12 Å. The shortest Ta–Ta distance is 3.27 Å, In–In 3.30 Å and In–Ta 3.59 Å.", "Formation energy: −2.607 eV per atom, from tetragonal In (space group I4/mmm), bcc Ta (space group Im-3m) and O₂ molecules.", "Magnetism: no moments survive from a start with parallel spins.", "Band gap (SCAN): 4.24 eV, indirect, from a point near k = (0.32, 0, −0.26) to a point near k = (0.13, 0, 0.45). The least direct gap is 4.44 eV, at a point near k = (0.08, 0, 0.39). Here k is in the reciprocal axes of the conventional cell."]}, "run_times": {"this_calculation": ["VASP, SCAN single point, 2 runs (12 atoms): 3.3 min (36 k-points, spin-polarised, light settings) and 6.7 min (150 k-points) on 4 vCPUs (Intel Xeon).", "The learned potential PET-OMat, finite-difference Hessian to precondition DFT's relaxation (12 atoms): 8 s on 4 vCPUs (Intel Xeon).", "VASP, SCAN relaxation (12 atoms, 36 k-points, 3 steps): 3.2 min on 16 vCPUs (AMD EPYC).", "VASP, SCAN single point with band energies (12 atoms, 72 k-points, bands at 190 k-points): 5.3 min on 16 vCPUs (AMD EPYC).", "Together these used 2.9 vCPU-hours."]}}